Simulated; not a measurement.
{"formula": "SrCaGa", "space_group": "Pnma", "property": "orbital make-up of the electronic states", "method": {"name": "r²SCAN, with Löwdin's projections of the states", "program": "our DFT code", "known_error": "In our tests on 61 crystals, our DFT code and VASP agreed within 0.05 eV on a centre and 1 point on a share nine times in ten, but another choice of orbitals often changes a share by 10 to 60% of itself, and typically moves a centre by 0.1 eV, or by 0.3 for an early metal's d and 0.7 for a metal's p."}, "notes": ["Our DFT code projects the states on free atoms' orbitals, made orthogonal by Löwdin's method, and our own script averages over energy, so counts and shares are approximate.", "A shell's centre is the mean energy of the middle 80% of its filled states, over all its element's atoms, and its marks are the means around their 10% and 90% points. Its count includes its share of the bonds, so a formally empty shell has one too.", "Energies are from the Fermi level, and states are counted down to −17 eV. A shell may have gaps between its marks, so its centre is a mean and needn't be a level. Weight in a distant band can pull a mark far out, and the centre too.", "Densities of states are of both spins, and are converged to about 5%, except beside narrow peaks and in dips. Those at the Fermi level are averaged over about 0.1 eV, so beside a steep edge they take in its tail.", "The rest of the states lies in shells that aren't named, such as most elements' outer s, or in no orbital, as between the atoms. Most metals' empty p shells aren't projected on, so their neighbours' counts and shares take in part of that weight.", "The empty d shells of Sr and Ca are projected on for the shares, and not for the counts.", "The d shells of Sr and Ca are wide enough to take in part of the neighbours' states, so their weight at the Fermi level can be too high."], "caution": "The crystal's structure or ground state is in some doubt; see the notes after the results.", "values": {"filled_shells": {"Ga 4s": {"electrons_per_atom": 1.7, "centre_eV": -5.6, "lower_mark_eV": -6.2, "upper_mark_eV": -3.7}, "Ga 4p": {"electrons_per_atom": 3.5, "centre_eV": -0.89, "lower_mark_eV": -2.0, "upper_mark_eV": -0.2}}, "states_at_the_fermi_level_per_eV_per_atom": 0.67, "mean_states_per_eV_per_atom_in_ranges_from_the_fermi_level": {"−1.5 to 0 eV": 0.76, "−0.3 to 0 eV": 0.99, "0 to 0.3 eV": 0.65, "0 to 1.5 eV": 0.69}, "shares_at_the_fermi_level_percent": {"Ga 4p": 53, "Sr 4d": 21, "Ca 3d": 19, "the rest": 6}, "states_at_the_fermi_level_per_eV_per_atom_of_its_element": {"Sr 4d": 0.43, "Ca 3d": 0.39, "Ga 4s": 0.008, "Ga 4p": 1.07}}, "structure": {"cell": {"a": 8.285, "b": 5.012, "c": 9.58}, "sites": [["Sr", "4c", 0.0258, 0.25, 0.1755], ["Ca", "4c", 0.1449, 0.25, 0.5701], ["Ga", "4c", 0.2655, 0.25, 0.8844]], "relaxed_in": "r²SCAN", "starting_structure": "a calculated one from the Alexandria database"}, "ground_state": {"method": "r²SCAN", "program": "our DFT code", "energy_above_hull_meV_per_atom": 22, "magnetic_order": "ferromagnetic"}, "notes_on_the_results": {"notes": ["Within 1.5 eV of the Fermi level the density of states, per eV and atom and averaged over about 0.1 eV, is highest (1.53) at +1.40 eV. Within 1.5 eV of the Fermi level it is lowest (0.12) at +0.70 eV.", "The remaining notes are on the crystal's structure and ground state.", "DFT often gives a metal weak moments that the real one lacks, so this one's may not be real."]}, "run_times": {"this_property": ["Our DFT code, r²SCAN single point with density of states, 2 runs (12 atoms, 140 k-points, 728-point k-mesh for the density of states, spin-polarised): 1.9 min each on 16 vCPUs (AMD EPYC).", "Of these, the runs added for the analysis of the shells (methods run: r²SCAN) used 30 vCPU-minutes.", "Of these, the runs added for the analysis of the Fermi level (methods run: r²SCAN) used 30 vCPU-minutes.", "A calculation may also rest on runs that weren't added for it."]}}